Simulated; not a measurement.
{"formula": "Pr5Tl3", "space_group": "I4/mcm", "property": "surface energy and work function", "of": {"face": "(1 1 0)", "terminations": ["half a plane of Pr, with Tl at 1.11 Å beneath it as cut", "half a plane of Pr, with Pr2Tl2 at 1.76 Å beneath it as cut"]}, "method": {"name": "r²SCAN on a slab", "program": "our DFT code", "known_error": "In our r²SCAN tests on four faces of Fe and Ni, work functions were 0.25 to 1.0 eV too low, and Fe's mean surface energy matched measurement; other magnets' are untested."}, "notes": ["The slab was started in the crystal's magnetic order, and no other was tried at the face.", "The surface stress is rough: in our test on one face of a metal, it went from 0.8 to 1.9 N/m with the mesh and the thickness.", "The cut leaves half of one plane on each side, and a face that ends in a whole plane can have very different values.", "The cut breaks 17.6 Pr–Tl (3.28 to 3.66 Å) and 15.8 Pr–Pr (3.52 to 4.07 Å) bonds per nm², for the two new faces together.", "The slab's two sides differ, so its energy and stress are their means, and any pair of numbers is in the order of the terminations.", "The slab is bare and stoichiometric. A learned potential (PET-OMat) chose its cut and starting positions, from which r²SCAN relaxed it, with its middle held. A reconstruction may have been missed, and no other thickness was tried.", "The values leave out spin–orbit coupling.", "The remaining notes are on the crystal's structure and ground state.", "Pr is calculated as trivalent, with its 4f electrons held in the core, so their moment and levels are left out. Its PAW file is pslibrary's, regenerated with an added f projector that was set by agreement with VASP.", "The ground state's values with spin–orbit coupling are our DFT code's without it, plus the changes that VASP finds in r²SCAN, since our DFT code can't add it with our PAW files that hold 4f electrons in the core."], "caution": "The crystal's structure or ground state is in some doubt; see the notes after the results.", "values": {"mean_surface_energy_J_per_m2": 1.02, "work_function_eV": [3.08, 3.13], "mean_tensile_surface_stress_averaged_over_directions_N_per_m": 0.6, "outer_atoms_move_out_from_slab_middle_A": [{"Pr": -0.16}, {"Pr": -0.26}]}, "structure": {"cell": {"a": 12.682, "c": 6.351}, "sites": [["Pr", "4b", 0, 0.5, 0.25], ["Pr", "16k", 0.0865, 0.2172, 0], ["Tl", "4a", 0, 0, 0.25], ["Tl", "8h", 0.1599, 0.6599, 0]], "relaxed_in": "r²SCAN", "starting_structure": "a calculated one from the Materials Project", "slab": {"atoms": 64, "thickness_A": 17.9, "surface_cell": {"a": 6.35, "b": 17.93, "gamma": 90.0}}}, "ground_state": {"method": "r²SCAN", "program": "our DFT code", "energy_above_hull_meV_per_atom": 0, "magnetic_order_without_4f_moments": "ferrimagnetic", "kind_of_order_is_decided_in_this_method": false}, "notes_on_the_results": {"notes": ["Another cut of this face gives 0.98 J/m², as the mean of its two sides.", "The remaining notes are on the crystal's structure and ground state.", "The magnetic order is undecided, since the lowest states are too close to rank with confidence. DFT often gives a metal weak moments, outside its 4f shells, that the real one lacks, so this one's may not be real. In the real crystal, ordered 4f spins can induce such weak moments, and set their order."]}, "run_times": {"this_property": ["The learned potential PET-OMat, first guess at the structure, which DFT may not use (16 atoms): 11 s on 4 vCPUs (AMD EPYC).", "The learned potential PET-OMat, screening and relaxations of candidate slabs, 3 runs (at most 96 atoms): from 66 s (1 face) to 3.7 min (12 faces) on 16 vCPUs (Intel Xeon), summing to 6.4 min.", "Our DFT code, r²SCAN relaxation in a fixed cell, 4 runs (spin-polarised, cell with vacuum): from 5.0 min (32 atoms, 18 k-points, 6 steps) to 19 min (64 atoms, 18 k-points, 5 steps) on 16 vCPUs (Intel Xeon), summing to 52 min.", "Our DFT code, r²SCAN single point, 8 runs (spin-polarised): from 5.3 min (32 atoms, 45 k-points, cell with vacuum) to 44 min (64 atoms, 36 k-points, cell with vacuum) on 16 vCPUs (Intel Xeon), summing to 1.9 h.", "Together these used 47 vCPU-hours.", "These runs were for 4 cuts of its faces together."]}}